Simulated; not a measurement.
{"formula": "BaZrF6", "space_group": "Cmme", "property": "point defect", "of": {"defect": "interstitial H"}, "method": {"name": "DD-RSH-CAM supercell at one k-point, with the atoms held where r²SCAN left them after a search in PBEsol, and corrected for its size", "program": "VASP 6.6.1, with our DFT code for the band gap and the permittivities, and pydefect 0.10.1 for the correction", "known_error": "Hydrogen's levels were 0.13 eV from measured ones on average in eight semiconductors, though in wide gaps it came out deep where a shallow state is also seen."}, "notes": ["Charges from +1 to −3 were calculated, in a supercell of 96 atoms whose images lie 10.9 Å apart. There, at one mean-value k-point, away from Γ, VASP relaxed 17 defect structures with PBEsol, and then, with r²SCAN, the best at each charge that the defect held. A relaxation stops, often at its first step in the second functional, once it is predicted to gain under 4 meV more in the first or 8 meV in the second, and that gain is counted. One that runs out of steps may have up to 50 meV left. The size correction (after Kumagai and Oba) uses a static permittivity of 8.8 to 13.8 by axis.", "VASP then ran DD-RSH-CAM on three of the defect's structures and on the perfect cell, with the atoms held. Those are the states that were stable in r²SCAN or might become so, and the hybrid hasn't tested any other charge. The valence-band top is the perfect cell's highest level, moved by r²SCAN's step from its k-point to the true top, and the gap of 12.5 eV is DD-RSH-CAM's by our DFT code. DD-RSH-CAM's share of exact exchange falls from 100% at short range to 41% at long range, which is the inverse of the crystal's electronic permittivity, and is half way between at 0.3 Å. Where a band edge is made of d levels whose shell isn't full, DD-RSH-CAM's gap can be far too wide: by 1 to 3 eV in the monoxides from MnO to NiO (Liu et al., 2020, J. Phys.: Condens. Matter 32, 015502). In our tests it is 0.7 eV too wide in TiO₂, whose shell is empty, and in LiCoO₂, whose cobalt has no moment, it is 6.5 eV where HSE06 gives 4.2.", "Only its likeliest places were calculated, so a lower one may have been missed. Only the nearest neighbours are listed, so longer bonds may be left out.", "The remaining notes are on the crystal's structure and ground state.", "A real form can lie above another if it is made at high pressure or temperature. DFT can also misrank two forms, as r²SCAN puts rutile above anatase, and hcp Co above bcc.", "The gap of a halide in r²SCAN is typically 25 to 35% too narrow, by our tests."], "values": {"host_band_gap_eV": 12.48, "stable_charges": [1, -1], "transition_levels": [{"charges": "+1/-1", "above_valence_band_eV": 8.77, "below_conduction_band_eV": 3.7}]}, "structure": {"cell": {"a": 7.626, "b": 11.514, "c": 5.464}, "sites": [["Ba", "4g", 0, 0.25, 0.4377], ["Zr", "4a", 0.25, 0, 0], ["F", "8m", 0, 0.0658, 0.1586], ["F", "16o", 0.1924, 0.1265, 0.7518]], "relaxed_in": "r²SCAN", "starting_structure": "a measured one from the Crystallography Open Database"}, "ground_state": {"method": "r²SCAN", "program": "our DFT code", "energy_above_hull_meV_per_atom": 9, "magnetic_order": "none"}, "notes_on_the_results": {"notes": ["As the Fermi level rises through the gap, the defect's charge goes from +1 to −1. (+1/−1) lies 8.77 eV above the valence-band top and 3.70 eV below the conduction-band bottom. It takes more than one electron at once (negative U), and there the charge 0 lies 0.42 eV higher.", "Counting from the valence-band top, the study from r²SCAN's energies, in HSE06's gap of 8.7 eV, has (+1/−1) at 6.16 eV. That puts (+1/−1) 2.55 eV below HSE06's conduction-band bottom.", "At a charge of +1, it has 2 F at 1.11 to 1.17 Å, and 2 F atoms have moved 0.8 to 0.9 Å towards it. At a charge of −1, it has 1 Zr at 1.91 Å, 1 F at 2.27 Å and 1 Ba at 2.72 Å, and one F atom has moved 0.9 Å away from it.", "The remaining notes are on the crystal's structure and ground state.", "The crystal lies 9 meV per atom above another structure of this formula, a measured one (COD 2106543) in space group P2_1/c."]}, "run_times": {"this_property": ["Our DFT code, r²SCAN DFPT permittivity and Born charges with their ground state (16 atoms, 48 k-points, further k-points of its own for the field's response): 9 s on 16 vCPUs (AMD EPYC).", "Our DFT code, RPA@r²SCAN dielectric matrix at one q-point with its ground state (16 atoms, 2 k-points, 1,001 empty bands, 150 eV screening cutoff): 16 s on 16 vCPUs (AMD EPYC).", "Our DFT code, DD-RSH-CAM single point (16 atoms, 36 k-points): 48 s on 16 vCPUs (AMD EPYC).", "Our DFT code, DD-RSH-CAM's screened stand-in single point with band energies (16 atoms, 36 k-points, bands at 3 k-points): 93 s on 16 vCPUs (AMD EPYC).", "Our DFT code, r²SCAN single point (16 atoms, 48 k-points): 11 s on 4 vCPUs (AMD EPYC).", "Our DFT code, HSE06 single point with band energies (16 atoms, 36 k-points, bands at 3 k-points): 67 s on 16 vCPUs (AMD EPYC).", "Our DFT code, r²SCAN single point with band energies (16 atoms, 90 k-points, bands at 4 k-points): 16 s on 4 vCPUs (AMD EPYC).", "Our DFT code, r²SCAN DFPT Γ-point phonons, permittivity and Born charges with their ground state (16 atoms, 48 k-points, further k-points of its own for the field's response): 29 s on 16 vCPUs (AMD EPYC).", "pydefect, finite-size charge corrections, 19 runs: 2 to 3 s each on 4 vCPUs, summing to 50 s.", "Its runs, timed or not, include those on the perfect crystal, and the semilocal search for the defect's structures."]}}